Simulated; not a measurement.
{"formula": "Bi4GeTe7", "space_group": "P-3m1", "property": "relaxed structure and ground state", "method": {"name": "optB86b-vdW", "program": "VASP 6.6.1", "in_general": "The crystal is relaxed with density functional theory in VASP, a plane-wave PAW code, using optB86b-vdW, a nonlocal van der Waals functional, with spin. DFT starts from a learned potential's guess (PET-MAD or PET-OMat) where that lies near the starting structure, and from the starting structure too where the guess goes far. A few collinear magnetic orders are tried wherever a moment survives, and the relaxation keeps the starting symmetry unless such an order lowers it. All this is at 0 K, for perfectly ordered crystals, without zero-point energy, spin–orbit coupling or a Hubbard U. VASP gives the energies, forces and stresses, and our own optimiser moves the atoms and the cell, with the stress corrected for the finite cutoff.", "caveats": ["Spin–orbit coupling, which is left out, may narrow or close this gap. In our tests on 266 insulators with bismuth, pooled over methods from PBE and r²SCAN to hybrids and G₀W₀, it took 0.45 eV off the gap in the median, and up to 1.7.", "The real crystal has Ge and Bi partly mixed. This is an ordered model of it."]}, "structure": {"cell": {"a": 4.381, "c": 24.052}, "sites": [["Bi", "2d", "1/3", "2/3", 0.1551], ["Bi", "2d", "1/3", "2/3", 0.4146], ["Ge", "1a", 0, 0, 0], ["Te", "1b", 0, 0, 0.5], ["Te", "2c", 0, 0, 0.2279], ["Te", "2d", "1/3", "2/3", 0.6583], ["Te", "2d", "1/3", "2/3", 0.9314]], "relaxed_in": "optB86b-vdW", "starting_structure": "a calculated one from the Materials Project", "before_relaxation": {"space_group": "P-3m1", "cell": {"a": 4.383, "c": 24.914}, "sites": [["Bi", "2d", "1/3", "2/3", 0.1505], ["Bi", "2d", "1/3", "2/3", 0.4173], ["Ge", "1a", 0, 0, 0], ["Te", "1b", 0, 0, 0.5], ["Te", "2c", 0, 0, 0.2199], ["Te", "2d", "1/3", "2/3", 0.652], ["Te", "2d", "1/3", "2/3", 0.9335]]}}, "values": {"volume_Å3_per_atom": 33.31, "density_g_per_cm3": 7.49, "formation_energy_eV_per_atom": -0.2, "band_gap_eV": 0.42, "least_direct_gap_eV": 0.42, "magnetic_order": "none"}, "notes_on_the_results": {"notes": ["Relaxed Bi₄GeTe₇: space group P-3m1, 12 atoms in the primitive cell, 33.31 Å³ per atom, 7.49 g/cm³", "Neighbours: Bi1 and Bi2 have 6 Te at 3.08 to 3.27 Å [BiTe₆ octahedron, angles 84 to 93°]. Ge has 6 Te at 3.02 Å [GeTe₆ octahedron]. Te1 has 6 Bi at 3.26 Å. Te2 and Te3 have 3 Bi at 3.08 Å. Te4 has 3 Ge at 3.02 Å and 3 Bi at 3.27 Å.", "The strongest bonds, judged by their lengths, form layers, and the shortest contact between those is Te–Te at 3.73 Å.", "Formation energy: −0.200 eV per atom, from rhombohedral Bi (space group R-3m), Ge (space group Fd-3m) and trigonal Te (space group P3_121).", "Magnetism: no moments survive from a start with parallel spins.", "Band gap (optB86b-vdW): 0.42 eV, direct, at A. Spin–orbit coupling, which is left out, may narrow or close this gap. In our tests on 266 insulators with bismuth, pooled over methods from PBE and r²SCAN to hybrids and G₀W₀, it took 0.45 eV off the gap in the median, and up to 1.7."]}, "run_times": {"this_calculation": ["VASP, optB86b-vdW single point (12 atoms, 16 k-points, spin-polarised, light settings): 61 s on 16 vCPUs (AMD EPYC).", "The learned potential PET-OMat, finite-difference Hessian to precondition DFT's relaxation, 2 runs (12 atoms): 8 to 9 s each on 4 vCPUs (AMD EPYC).", "VASP, optB86b-vdW relaxation, 2 runs (12 atoms): 4.0 min (98 k-points, 3 steps) and 6.7 min (27 k-points, 6 steps) on 16 vCPUs.", "VASP, optB86b-vdW single point with band energies (12 atoms, 98 k-points, bands at 41 k-points): 4.1 min on 16 vCPUs (Intel Xeon).", "Together these used 4.2 vCPU-hours."]}}